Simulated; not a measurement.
{"formula": "Ba6IrS2Br3", "space_group": "C2/m", "property": "electric field gradients and quadrupole couplings", "method": {"name": "r²SCAN+rVV10", "program": "our DFT code", "known_error": "In our tests on 74 crystals, none a known magnet or with a U, 83 quadrupole couplings lay typically 10% from the measured ones, but small ones can be far off, and in four salts with nearly degenerate d orbitals Fe's Mössbauer splittings were mostly 1.6 to 3 times too large."}, "notes": ["The gradients are for atoms at rest. Vzz is the tensor's principal value of largest size. A coupling is the size of eQVzz/h, for the isotope's tabulated quadrupole moment Q (Stone, IAEA, INDC(NDS)-0833, 2021). A site's number counts its element's sites in the structure's order. The gradients are calculated with harder PAW data than usual, which can change the gradients at elements other than Ir by about a tenth.", "Spin–orbit coupling is left out, which can move the gradients at and beside Ir. In our tests it moved some heavy elements' by next to nothing, and Bi's in Bi₂Se₃ by over half.", "The gradient at Ir is less sure than the known error says. In our repeats of gradients over 0.3 × 10²¹ V/m² that passed our other checks, our DFT code's and VASP's sizes differed by over a quarter at 17 of 48 sites of Ni and 12 of 44 of Ir, against 4% of all others.", "The gradients are those of the magnetic state, whose order, uneven filling of the orbitals or slight distortion can give a site a gradient or an asymmetry that the structure's symmetry forbids. Where it makes a site's atoms differ, the largest is given. An NQR line leaves out the hyperfine field of that order, which would split it.", "The remaining notes are on the crystal's structure and ground state.", "r²SCAN+rVV10 can give a metal moments that are too large, or that the real one lacks, and can choose the wrong order."], "caution": "Some of these results are doubtful; see the notes after them.", "structure": {"cell": {"a": 7.945, "b": 13.655, "c": 8.233, "beta": 109.38}, "sites": [["Ba", "4i", 0.2561, 0, 0.781], ["Ba", "8j", 0.2294, 0.1574, 0.2121], ["Ir", "2a", 0, 0, 0], ["S", "4g", 0, 0.3311, 0], ["Br", "2d", 0, 0.5, 0.5], ["Br", "4h", 0, 0.1736, 0.5]], "relaxed_in": "r²SCAN+rVV10", "starting_structure": "a calculated one from the Alexandria database"}, "values": {"sites": {"Ba1": {"Vzz_1e21_V_per_m2": -2.66, "asymmetry": 0.02, "isotope": "137Ba", "quadrupole_coupling_size_MHz": 15.2, "highest_NQR_line_MHz": 7.58}, "Ba2": {"Vzz_1e21_V_per_m2": 4.05, "asymmetry": 0.41, "isotope": "137Ba", "quadrupole_coupling_size_MHz": 23.1, "highest_NQR_line_MHz": 11.9}, "S": {"Vzz_1e21_V_per_m2": 0.99, "asymmetry": 0.37, "isotope": "33S", "quadrupole_coupling_size_MHz": 1.66, "highest_NQR_line_MHz": 0.848}, "Br1": {"Vzz_1e21_V_per_m2": -1.71, "asymmetry": 0.43, "isotope": "79Br", "quadrupole_coupling_size_MHz": 12.8, "highest_NQR_line_MHz": 6.58}, "Br2": {"Vzz_1e21_V_per_m2": 0.68, "asymmetry": 0.42, "isotope": "79Br", "quadrupole_coupling_size_MHz": 5.11, "highest_NQR_line_MHz": 2.63}}}, "ground_state": {"method": "r²SCAN+rVV10", "program": "our DFT code", "energy_above_hull_meV_per_atom": 13, "magnetic_order": "ferromagnetic", "kind_of_order_is_decided_in_this_method": false}, "notes_on_the_results": {"notes": ["By Löwdin's projections, Ir's d orbitals hold 8.26 electrons, and dxy + dx²−y² − (dxz + dyz)/2 − dz² is 0.00, with z along the axis of Vzz. These counts move charge from anions to cations, so they compare only between sites with like neighbours, and to about 0.03 electron. A positive imbalance makes Vzz more positive, but uneven p orbitals, which aren't counted, often outweigh it.", "At Ba1, Ba2, S, Br1 and Br2, a coarser mesh of k-points may change the gradient by up to a quarter, or by 0.04 × 10²¹ V/m² where it is small.", "Where the asymmetry is near 1, Vzz's sign and axis say little.", "The remaining notes are on the crystal's structure and ground state.", "The magnetic order is undecided, since a rougher run with opposed spins, which are slight within the atomic spheres, ended near or below parallel spins and wasn't followed up.", "Spin–orbit coupling takes the ground state's density of states at the Fermi level from 0.38 to 0.26 per eV per atom."]}, "run_times": {"this_property": ["Our DFT code, r²SCAN+rVV10 single point with electric field gradients, 2 runs (12 atoms, spin-polarised, 800 eV cutoff): 3.5 min (240 k-points) and 9.6 min (8×8×8 k-mesh) on 16 vCPUs.", "Our DFT code, r²SCAN+rVV10 single point (12 atoms, 240 k-points, spin-polarised): 2.5 min on 16 vCPUs (Intel Xeon).", "Together these used 4.2 vCPU-hours."]}}